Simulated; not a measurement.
{"formula": "Ba2PdPuO6", "space_group": "R-3", "property": "orbital make-up of the electronic states", "method": {"name": "r²SCAN+U (U = 1 eV on Pu), with Löwdin's projections of the states", "program": "dft", "known_error": "We haven't tested it with a U on an f shell, and without a U another choice of orbitals often changes a share by 10 to 60% of itself, and typically moves a centre by 0.1 eV, or by 0.3 for an early metal's d and 0.7 for a metal's p."}, "notes": ["The DFT code projects the states on free atoms' orbitals, made orthogonal by Löwdin's method, and our own script averages over energy, so counts and shares are approximate.", "A shell's centre is the mean energy of the middle 80% of its filled states, over all its element's atoms, and its marks are the means around their 10% and 90% points. Its count includes its share of the bonds, so a formally empty shell has one too.", "What a shell has below the lowest energy that is counted, as in the 2s bands of N, O and F, is left out, so its count can be short.", "Energies are from the valence-band top, and states are counted down to −12 eV, or −17 for Ba 5p. A shell may have gaps between its marks, so its centre is a mean and needn't be a level. Weight in a distant band can pull a mark far out, and the centre too.", "The U lowers the filled states of the shell that it acts on and raises the empty ones, so these figures depend on its size.", "In reality the 5f states of Pu are much changed by spin–orbit coupling and by correlation, which are left out, so their figures are only a rough guide.", "The shares of the highest filled and the lowest empty state are means over any states that are degenerate with them. Those within 0.3 eV can differ, since a flatter band nearby can outweigh that state.", "The rest of the states lies in shells that aren't named, such as most elements' outer s, or in no orbital, as between the atoms. Most metals' empty p shells aren't projected on, so their neighbours' counts and shares take in part of that weight.", "The empty d shell of Ba is projected on for the shares, and not for the counts.", "The d shells of Ba and Pu are wide enough to take in part of the neighbours' states, so their weight in the filled states can be too high.", "These states are calculated without spin–orbit coupling, which would split Ba 5p.", "The remaining notes are on the crystal's structure and ground state.", "With spin–orbit coupling a gap in r²SCAN+U is usually too narrow, so it needn't be nearer the real one than the gap without.", "r²SCAN+U can choose the wrong magnetic order, or give one to a crystal that really has none."], "caution": "The crystal's structure or ground state is in some doubt; see the notes after the results.", "structure": {"cell": {"a": 5.943, "c": 14.493}, "sites": [["Ba", "6c", 0, 0, 0.2494], ["Pd", "3a", 0, 0, 0], ["Pu", "3b", 0, 0, 0.5], ["O", "18f", 0.015, 0.4814, 0.7479]], "relaxed_in": "r²SCAN+U (U = 1 eV on Pu)", "starting_structure": "a calculated one from the Open Quantum Materials Database"}, "values": {"filled_shells": {"Ba 5p": {"electrons_per_atom": 5.9, "centre_eV": -11.75, "lower_mark_eV": -12.0, "upper_mark_eV": -10.8}, "Pd 4d": {"electrons_per_atom": 7.9, "centre_eV": -4.18, "lower_mark_eV": -6.1, "upper_mark_eV": -1.2}, "Pu 6d": {"electrons_per_atom": 1.6, "centre_eV": -3.82, "lower_mark_eV": -7.9, "upper_mark_eV": -2.2}, "Pu 5f": {"electrons_per_atom": 4.8, "centre_eV": -1.81, "lower_mark_eV": -3.8, "upper_mark_eV": -0.5}, "O 2p": {"electrons_per_atom": 4.9, "centre_eV": -3.02, "lower_mark_eV": -5.4, "upper_mark_eV": -1.3}}, "shares_within_0.3_eV_of_the_valence_band_top_percent": {"Pu 5f": 56, "O 2p": 36, "Pd 4d": 3, "Ba 5d": 1, "the rest": 4}, "shares_within_0.3_eV_of_the_conduction_band_bottom_percent": {"Pu 5f": 37, "Pd 4d": 28, "O 2p": 26, "Pu 6d": 2, "Ba 5d": 1, "the rest": 8}, "shares_of_the_highest_filled_state_percent": {"Pu 5f": 58, "O 2p": 39, "the rest": 3}, "shares_of_the_lowest_empty_state_percent": {"Pd 4d": 47, "O 2p": 33, "Pu 6d": 7, "the rest": 12}, "other_spins_edge_below_the_valence_band_top_eV": 0.92, "other_spins_edge_above_the_conduction_band_bottom_eV": 0.25, "top_and_bottom_have_opposite_spins": false}, "ground_state": {"method": "r²SCAN+U", "program": "dft", "energy_above_hull_meV_per_atom": 9, "magnetic_order": "ferromagnetic", "kind_of_order_is_decided_in_this_method": false}, "notes_on_the_results": {"notes": ["The highest energy at which Ba 5p holds most of the states is −11.53 eV, and the next band begins 5.05 eV above that.", "The remaining notes are on the crystal's structure and ground state.", "The crystal's relaxation began in space group Fm-3m with 10 atoms in the primitive cell, and didn't keep that symmetry.", "The ground state's moments on plutonium are the spins alone, without the orbital moments that spin–orbit coupling brings. The real moments on plutonium, and their order, may be quite different, or they may vanish.", "The magnetic order is undecided, since the lowest states are too close to rank with confidence.", "The gap depends on the order: in r²SCAN+U and on the same k-points, another state, with opposed spins and no net moment, has a gap that is 0.09 eV wider.", "The electrons with a U may settle in several states, and this is the lowest that a search found in this cell. An order of f orbitals can distort a crystal far more here than it really does."]}, "run_times": {"this_property": ["r²SCAN+U single point with density of states, 2 runs (10 atoms, 6×6×6 k-mesh, 12×12×12 k-mesh for the density of states, spin-polarised): 2.9 to 3.0 min each on 16 vCPUs (Intel Xeon).", "Of these, the runs added for the analysis of the shells (methods run: r²SCAN+U) used 46 vCPU-minutes.", "Of these, the runs added for the analysis of the band edges (methods run: r²SCAN+U) used 48 vCPU-minutes.", "A calculation may also rest on runs that weren't added for it."]}}